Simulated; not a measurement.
{"material": "amorphous Ta₄₆Si₃₆Hf₁₈ oxide", "family": "amorphous high-κ oxides", "design": {"base": "Ta", "second": "Si", "second_percent": 36, "third": "Hf", "third_percent": 18, "fourth": null, "fourth_percent": 0, "nitrogen": 0}, "nominal_atomic_percent": {"Hf": 5.57, "O": 69.04, "Si": 11.15, "Ta": 14.24}, "method": "One cell of this glass, which learned potentials quenched from the melt and DFT then relaxed. One cell's values scatter about the glass's. Springs kept the hot anions from pairing. So fast a quench leaves more disorder than a real glass has, and the composition may really crystallise or unmix. VASP then calculated the cells in r²SCAN+rVV10 at one k-point, without spin. A cell counts as relaxed if no force is over 0.15 eV/Å. A learned potential proposes how the ions follow a strain or a field, and directions in which it slides are pinned. That can leave one cell's modulus a fifth too high. The moduli are Voigt's averages, an upper bound. Neighbours are counted within 1.32 times the cation's usual distance to its three nearest anions, and their means are over the cations. The mean bond length averages each kind of bond's median. The formation energy is from the elements' crystals and molecules, whose runs had their own cutoff and k-meshes, with no correction. The electrons' responses are plain r²SCAN's. The spectrum is of independent electrons on a finer mesh, with the empty bands raised by HSE06's shift. Tauc's line is fitted where α is 30,000 to 200,000 per cm, and no gap is given where it ends well below the cells' lowest transitions. The index is at 633 nm, from ε∞ in a finite field, with that spectrum's dispersion.", "check_against_measurements": {"summary": "Against measurements on dense films and bulk glasses of oxides and oxynitrides, this method's mean error, and its root-mean-square error in a change, were: density 1% low and 5% (45 cases); Young's modulus 18% low and 21% (29 cases); index 1% high and 3% (34 cases); dielectric constant κ 3% low and 37% (76 cases); Tauc gap 13% low and 23% (31 cases, and 1 with no value). Over amorphous materials of all sorts, they were 1% high and 2% for 50 bond lengths, and 1% high and 13% for 53 coordination numbers. No formation energy or thermal conductivity was compared.", "properties": {"density": {"bar": "met", "least_change_taken_as_resolved": "12%"}, "Young's modulus": {"bar": "missed, with an error in a change of 21% (23% among films), against a bar of 11% and 64% for predicting no change", "least_change_taken_as_resolved": "26%"}, "refractive index": {"bar": "missed, with an error in a change of 4.1% among films, against a bar of 3.5% and 19% for predicting no change", "least_change_taken_as_resolved": "7%"}, "dielectric constant κ": {"bar": "missed, with an error in a change of 37% (45% among films), against a bar of 15% and 90% for predicting no change", "least_change_taken_as_resolved": "57%"}, "Tauc gap": {"bar": "missed, with an error in a change of 23%, against a bar of 9% and 39% for predicting no change", "least_change_taken_as_resolved": "26%"}, "mean bond length": {"bar": "missed, with an error in a change of 2.7% among films, against a bar of 2% and 22% for predicting no change", "least_change_taken_as_resolved": "4%"}, "mean coordination number": {"bar": "missed, with an error in a change of 13% (15% among films), against a bar of 10% and 69% for predicting no change", "least_change_taken_as_resolved": "17%"}}}, "atoms_in_the_cell": {"Hf": 5, "O": 67, "Si": 11, "Ta": 14}, "density_g_per_cm3": 5.812, "youngs_modulus_gpa": 73.259, "mean_coordination": 4.933, "mean_bond_length_angstrom": 1.863, "formation_energy_ev_per_atom": -3.071, "bulk_modulus_gpa": 56.303, "shear_modulus_gpa": 28.547, "failures": [], "structure_from_the_learned_potential": {"cubic_cell_side_angstrom": 11.207, "positions_angstrom": {"Hf": [[9.203, 0.345, 9.226], [2.973, 5.959, 6.865], [6.108, 4.398, 5.119], [2.193, 11.034, 3.802], [6.423, 10.439, 6.582]], "O": [[4.714, 3.348, 6.024], [5.684, 11.034, 8.542], [10.448, 6.374, 9.465], [10.769, 4.723, 5.134], [7.987, 10.19, 2.093], [5.298, 3.481, 3.414], [1.947, 7.056, 0.997], [5.625, 0.91, 5.956], [4.305, 1.888, 9.785], [2.246, 4.807, 2.347], [1.084, 0.993, 2.175], [10.877, 1.175, 9.82], [4.024, 9.858, 4.266], [10.222, 7.923, 7.5], [1.515, 9.289, 3.102], [9.303, 5.264, 3.099], [2.204, 10.262, 5.801], [4.314, 6.294, 1.741], [3.046, 4.271, 8.101], [1.064, 1.184, 4.844], [3.413, 0.152, 2.154], [0.598, 6.695, 3.276], [5.845, 0.303, 2.892], [10.451, 3.751, 9.58], [0.834, 9.434, 0.433], [7.616, 7.358, 3.519], [8.282, 0.915, 10.88], [5.484, 6.116, 4.284], [7.013, 6.405, 1.278], [3.02, 7.691, 5.773], [5.891, 11.068, 0.195], [9.331, 8.812, 4.521], [8.82, 6.313, 5.517], [5.417, 8.799, 2.42], [9.49, 9.547, 9.624], [6.305, 2.201, 1.403], [1.516, 10.895, 8.43], [2.362, 5.008, 5.159], [9.449, 5.343, 0.33], [0.159, 3.366, 3.056], [6.69, 5.035, 6.935], [3.093, 5.042, 10.996], [3.592, 9.61, 9.928], [10.567, 10.866, 3.643], [6.676, 9.781, 4.516], [1.068, 8.294, 9.196], [10.612, 0.119, 6.779], [3.741, 1.497, 4.271], [9.996, 7.876, 1.645], [8.946, 1.324, 2.602], [8.784, 1.641, 7.692], [7.997, 10.335, 7.891], [3.101, 1.408, 6.804], [3.335, 2.421, 1.291], [1.722, 2.916, 10.087], [7.27, 7.469, 8.982], [8.011, 3.922, 4.814], [0.69, 2.313, 7.74], [7.598, 8.372, 6.4], [4.673, 6.454, 7.891], [2.382, 0.373, 10.963], [1.193, 6.301, 7.587], [4.726, 9.445, 6.72], [8.289, 0.19, 5.45], [5.345, 4.462, 9.615], [9.912, 2.086, 5.126], [8.092, 5.025, 9.308]], "Si": [[3.475, 9.201, 5.776], [8.229, 7.721, 5.036], [5.469, 10.029, 3.479], [2.403, 1.05, 1.202], [9.237, 4.956, 4.742], [0.343, 2.578, 9.338], [0.169, 7.186, 8.409], [4.304, 1.818, 5.819], [2.883, 5.729, 1.206], [9.568, 5.065, 9.886], [9.385, 1.098, 6.313]], "Ta": [[7.396, 0.674, 1.257], [6.303, 5.713, 8.578], [5.793, 6.968, 2.647], [8.604, 8.558, 8.279], [1.747, 9.86, 9.996], [3.52, 3.678, 9.732], [1.048, 4.985, 3.872], [4.742, 1.987, 2.554], [8.859, 6.393, 1.733], [0.724, 8.165, 1.888], [1.291, 0.751, 6.851], [4.688, 0.064, 9.995], [10.713, 1.691, 3.453], [8.78, 10.445, 3.801]]}}, "structure_relaxed_by_dft": {"cubic_cell_side_angstrom": 11.115, "positions_angstrom": {"Hf": [[9.17, 0.338, 9.106], [2.931, 5.855, 6.792], [6.073, 4.388, 5.106], [2.195, 10.986, 3.781], [6.38, 10.27, 6.582]], "O": [[4.731, 3.305, 6.031], [5.645, 10.866, 8.496], [10.063, 6.522, 9.141], [10.725, 4.628, 5.133], [7.902, 10.062, 2.075], [5.246, 3.514, 3.395], [1.848, 7.023, 0.936], [5.591, 0.832, 5.917], [4.324, 1.847, 9.705], [2.172, 4.759, 2.255], [1.092, 0.989, 2.141], [10.732, 1.309, 9.785], [3.986, 9.789, 4.253], [10.254, 8.031, 7.241], [1.577, 9.226, 3.083], [9.3, 5.202, 3.071], [2.159, 10.189, 5.774], [4.222, 6.267, 1.717], [3.031, 4.171, 8.011], [1.04, 1.203, 4.831], [3.424, 0.188, 2.129], [0.61, 6.666, 3.285], [5.817, 0.32, 2.914], [10.483, 3.932, 9.44], [0.77, 9.405, 0.447], [7.577, 7.253, 3.488], [8.199, 0.834, 10.755], [5.404, 6.12, 4.298], [6.938, 6.317, 1.263], [2.909, 7.602, 5.725], [5.812, 10.905, 0.237], [9.293, 8.704, 4.517], [8.792, 6.217, 5.493], [5.357, 8.736, 2.382], [9.563, 9.467, 9.536], [6.267, 2.197, 1.377], [1.443, 10.8, 8.397], [2.413, 4.881, 5.077], [9.445, 5.442, 0.288], [0.16, 3.329, 3.002], [6.69, 5.074, 6.878], [3.041, 5.06, 10.831], [3.55, 9.441, 9.845], [10.507, 10.751, 3.605], [6.635, 9.635, 4.49], [1.085, 8.138, 9.096], [10.474, 0.156, 6.807], [3.712, 1.499, 4.262], [9.862, 7.905, 1.718], [8.856, 1.292, 2.56], [8.612, 1.656, 7.627], [7.972, 10.178, 7.871], [3.093, 1.376, 6.805], [3.329, 2.441, 1.238], [1.73, 2.878, 10.063], [7.216, 7.423, 8.969], [7.946, 3.856, 4.75], [0.696, 2.348, 7.676], [7.535, 8.245, 6.383], [4.597, 6.403, 7.816], [2.435, 0.33, 10.847], [1.117, 6.128, 7.492], [4.669, 9.297, 6.687], [8.2, 0.151, 5.417], [5.303, 4.456, 9.58], [9.802, 2.067, 5.07], [7.962, 4.909, 9.285]], "Si": [[3.412, 9.102, 5.74], [8.183, 7.617, 5.019], [5.431, 9.943, 3.465], [2.406, 1.063, 1.156], [9.198, 4.863, 4.707], [0.357, 2.655, 9.265], [0.148, 7.162, 8.192], [4.299, 1.778, 5.811], [2.805, 5.712, 1.139], [9.449, 5.115, 9.774], [9.253, 1.112, 6.266]], "Ta": [[7.322, 0.633, 1.231], [6.246, 5.714, 8.533], [5.71, 6.902, 2.624], [8.647, 8.424, 8.243], [1.704, 9.714, 9.918], [3.523, 3.625, 9.658], [1.054, 4.927, 3.829], [4.72, 2.003, 2.531], [8.774, 6.377, 1.759], [0.689, 8.132, 1.918], [1.27, 0.765, 6.809], [4.616, 0.0, 9.939], [10.609, 1.66, 3.396], [8.706, 10.312, 3.777]]}}, "run_times": ["melt and quench on the learned potential PET-MAD-S 1.6 (with VASP's single points, to correct its pressure), 6 runs (97 to 100 atoms): 4,128 to 7,981 s each on 4 vCPUs (AMD EPYC, Intel Xeon).", "r²SCAN+rVV10 relaxation in VASP, 6 runs (97 to 100 atoms): 592 to 3,566 s each on 16 vCPUs (AMD EPYC, Intel Xeon).", "r²SCAN response to a field in VASP, 4 runs (97 to 100 atoms): 2,108 to 3,222 s each on 16 vCPUs (AMD EPYC).", "r²SCAN response to a field in VASP (again, by damped steps, as the Born charges had missed their sum rule), 3 runs (97 to 100 atoms): 3,183 to 4,576 s each on 16 vCPUs (AMD EPYC).", "r²SCAN+rVV10 force constants in VASP, 4 runs (97 to 100 atoms): 455 to 626 s each on 16 vCPUs (AMD EPYC, Intel Xeon).", "r²SCAN+rVV10 elastic constants in VASP, 6 runs (97 to 100 atoms): 1,067 to 2,169 s each on 16 vCPUs (AMD EPYC, Intel Xeon).", "HSE06 levels in VASP, 4 runs (97 to 100 atoms): 170 to 312 s each on 16 vCPUs (AMD EPYC, Intel Xeon).", "r²SCAN optical spectrum in VASP, 4 runs (97 to 100 atoms): 656 to 1,224 s each on 16 vCPUs (AMD EPYC, Intel Xeon)."]}